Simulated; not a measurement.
{"formula": "K2Hg3Ge2S8", "space_group": "C2", "property": "effective masses", "method": {"name": "r²SCAN+rVV10 without spin–orbit coupling or phonons, as the bare bands' conductivity masses, averaged over each edge's carriers at 300 K", "program": "The DFT code and BoltzTraP2 26.3.1", "known_error": "In our tests against HSE06 with spin–orbit coupling, r²SCAN's mean masses were 8% off for the electrons of 12 semiconductors and 13% off for the holes of nine, which were mostly too light."}, "notes": ["A carrier's mass is the harmonic mean over directions.", "The distance to the next band is the least at one k-point, among the states within 0.1 eV of the edge.", "Coordinates of k are in the reciprocal axes of the conventional cell.", "The remaining notes are on the crystal's structure and ground state.", "The gap in r²SCAN+rVV10 is typically 20 to 30% too narrow, by our tests."], "values": {"electron_mass_mₑ": 0.4, "electron_masses_by_direction_mₑ": {"at 2° from [101]": 0.27, "at 2° from [10−1]": 0.41, "along b": 0.74}, "electron_density_of_states_mass_mₑ": 0.42, "effective_density_of_conduction_states_at_300_K_per_cm3": 6.9e+18, "conduction_bottom_at": "Γ", "distance_to_the_next_conduction_band_eV": 0.71, "hole_mass_mₑ": 0.87, "hole_masses_by_direction_mₑ": {"at 18° from [10−1]": 0.62, "along b": 0.97, "at 18° from [101]": 1.2}, "hole_density_of_states_mass_mₑ": 0.86, "effective_density_of_valence_states_at_300_K_per_cm3": 2e+19, "valence_top_at": "zone-boundary point k = (1, 0, 0)", "distance_to_the_next_valence_band_eV": 0.39}, "structure": {"cell": {"a": 9.722, "b": 8.187, "c": 9.668, "beta": 93.86}, "sites": [["K", "4c", 0.2244, 0, 0.737], ["Hg", "2a", 0, 0.324, 0], ["Hg", "2a", 0, 0.8099, 0], ["Hg", "2b", 0, 0.6384, 0.5], ["Ge", "4c", 0.235, 0.4973, 0.7664], ["S", "4c", 0.0411, 0.3506, 0.7548], ["S", "4c", 0.0761, 0.8428, 0.2424], ["S", "4c", 0.2374, 0.6429, 0.5698], ["S", "4c", 0.2503, 0.1453, 0.0466]], "relaxed_in": "r²SCAN+rVV10", "starting_structure": "a measured one from the Crystallography Open Database"}, "ground_state": {"method": "r²SCAN+rVV10", "program": "dft", "energy_above_hull_meV_per_atom": 0, "magnetic_order": "none"}, "run_times": {"this_property": ["r²SCAN+rVV10 single point with band energies, 6 runs (15 atoms, 30 k-points): from 19 s (bands at 44 k-points) to 44 s (bands at 260 k-points) on 16 vCPUs (AMD EPYC), summing to 3.3 min.", "BoltzTraP2, band interpolation and Boltzmann transport (15 atoms, 3 bands, 612 irreducible k-points): 21 s on 4 vCPUs (AMD EPYC).", "Together these used 54 vCPU-minutes."]}}